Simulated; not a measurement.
{"formula": "Fe6AlSi", "space_group": "P4/mmm", "property": "pair of antisites", "of": {"defect": "Al and Si on each other's sites", "charge": 0}, "method": {"name": "r²SCAN supercell, relaxed in a fixed cell", "program": "dft", "known_error": "It wasn't checked against measurement; in our tests larger cells changed it by up to 0.52 eV, and may change it by more where the two atoms aren't neighbours or leave their sites."}, "notes": ["Two nearby atoms of unlike elements, from among Al, Fe and Si, were exchanged in a ferromagnetic supercell of 64 atoms that repeats every 10.2 Å, and all atoms were relaxed in the fixed cell.", "An element's sites are numbered in the order in which the structure lists them.", "The remaining notes are on the crystal's structure and ground state.", "r²SCAN puts the magnetic metals Cr, Fe and Co too low in energy beside many of their compounds, so one that has been made can seem unstable, most of all where that element is among its competing phases.", "r²SCAN can give a metal moments that are too large, or that the real one lacks, and can choose the wrong order."], "values": {"energy_to_exchange_two_nearby_atoms_eV": 0.05}, "structure": {"cell": {"a": 3.609, "c": 7.251}, "sites": [["Fe", "1a", 0, 0, 0], ["Fe", "1b", 0, 0, 0.5], ["Fe", "4i", 0, 0.5, 0.2554], ["Al", "1c", 0.5, 0.5, 0], ["Si", "1d", 0.5, 0.5, 0.5]], "relaxed_in": "r²SCAN", "starting_structure": "a guess, made by putting other elements into another crystal's structure, and relaxing or resizing it with learned potentials"}, "ground_state": {"method": "r²SCAN", "program": "dft", "energy_above_hull_meV_per_atom": 9, "magnetic_order": "ferromagnetic"}, "notes_on_the_results": {"notes": ["The cheapest pair is Al–Si (3.63 Å), whose exchange takes 0.05 eV.", "The mean distance to the atoms that were nearest to each site goes from 2.57 to 2.56 Å with Si on Al's site (12 Fe) and from 2.54 to 2.55 Å with Al on Si's site (12 Fe).", "It changes the crystal's net moment by +0.37 μB.", "A learned potential (PET-OMat) gave DFT its first guesses, and found no other low minimum by pushing the atoms around this pair, leaving aside any in which it goes back. Also relaxed: Al–Fe3 (2.59 Å), 1.20 eV higher; Al–Fe1 (2.55 Å), 1.21 eV higher. That comparison is only on the relaxation's coarser k-points. Further pairs were relaxed only with that potential, which puts Fe3–Si (2.53 Å), Al–Fe2 (4.43 Å), Fe2–Si (2.55 Å) and Fe1–Si (4.43 Å) higher, though it can misrank them."]}, "run_times": {"this_property": ["The learned potential PET-OMat, relaxations of a supercell with an antisite pair (64 atoms, 7 defect positions): 24 s on 16 vCPUs (Intel Xeon).", "r²SCAN relaxation in a fixed cell, 4 runs (64 atoms, 3×3×3 k-mesh, spin-polarised, 4 steps): 84 s to 3.0 min each on 16 vCPUs (Intel Xeon), summing to 9.6 min.", "r²SCAN single point, 4 runs (spin-polarised): from 17 s (8 atoms, 1,600 k-points) to 6.5 min (64 atoms, 200 k-points) on 16 vCPUs, summing to 13 min.", "r²SCAN single point (8 atoms, 216 k-points, spin-polarised): 19 s on 4 vCPUs (Intel Xeon).", "Together these used 6.2 vCPU-hours.", "Its runs, timed or not, include those on the perfect crystal."]}}